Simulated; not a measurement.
{"formula": "CuFeAlS4", "space_group": "P4_122", "property": "magnetic ground state among collinear orders", "method": {"name": "r²SCAN", "program": "dft", "known_error": "On metals of V to Ni other than oxides and halides in our tests, it told rightly whether a magnet has a net moment or is an antiferromagnet in 82 of 96, made strong magnets' net moments 14% too large on average, and gave moments to 13 of 22 that have no magnetic order. Its competing phases and elements may have used any of our builds. Put on one zero, their energies agreed within 0.13 meV per atom in nine of ten, but about one magnetic run in fifty ended in another state."}, "notes": ["The moments are spins alone, and a site's is that within a sphere whose radius is about 0.4 of its atom's shortest bond.", "A label such as S1 counts that element's sites, in the structure's order.", "Plain r²SCAN's moments in the antiferromagnetic metals that we tested were about right where the measured ones are large, but 1 to 2 μB too high where those are about 2 μB or less. Plain r²SCAN also gives moments, small or large, to many metals that have no magnetic order."], "caution": "Some of these results are doubtful; see the notes after them.", "structure": {"cell": {"a": 6.914, "c": 9.712}, "sites": [["Cu", "4c", 0.2462, 0.2462, 0.375], ["Fe", "4a", 0, 0.247, 0], ["Al", "4b", 0.5, 0.2496, 0], ["S", "8d", 0.015, 0.2431, 0.7614], ["S", "8d", 0.2431, 0.4804, 0.9968]], "relaxed_in": "r²SCAN", "starting_structure": "a calculated one from the Open Quantum Materials Database"}, "values": {"magnetic_order": "antiferromagnetic", "kind_of_order_is_decided_in_this_method": true, "net_moment_μB_per_formula_unit": 0.0, "site_moments_μB": {"Fe": [2.09, -2.09], "S1": [0.04, -0.04, 0.0]}, "list_of_orders": [{"order": "the ground state's order (spins opposed in half of the Fe–Fe pairs at 3.42 Å, all at 5.92 Å, all at 5.97 Å and half at 6.00 Å)", "energy_meV_per_magnetic_atom": -7.8}, {"order": "spins opposed in half of the Fe–Fe pairs at 3.42 Å, all at 5.92 Å, none at 5.97 Å and half at 6.00 Å", "energy_meV_per_magnetic_atom": -7.2}, {"order": "spins opposed in half of the Fe–Fe pairs at 3.42 Å, half at 5.92 Å, half at 5.97 Å and half at 6.00 Å", "energy_meV_per_magnetic_atom": -3.3}, {"order": "spins opposed in none of the Fe–Fe pairs at 3.42 Å, none at 5.92 Å, all at 5.97 Å and all at 6.00 Å", "energy_meV_per_magnetic_atom": -1.5}, {"order": "parallel spins", "energy_meV_per_magnetic_atom": 0}, {"order": "spins opposed in all of the Fe–Fe pairs at 3.42 Å, none at 5.92 Å, none at 5.97 Å and all at 6.00 Å", "energy_meV_per_magnetic_atom": 4.0}]}, "ground_state": {"method": "r²SCAN", "program": "dft", "energy_above_hull_meV_per_atom": 59}, "notes_on_the_results": {"notes": ["By their coarse meshes of k-points, the list's energies can be several meV off.", "Spins are opposed in half of the Fe–Fe pairs at 3.42 Å. The spins form alternating (110) layers, 2.5 Å apart.", "This is the lowest state found from 13 collinear starts. The list's distances and energies, per Fe, are from rougher runs with fewer k-points, on the structure to which parallel spins first relaxed. With the two compared states relaxed and with the full k-points, this state lies 6.5 meV per Fe below parallel spins. The list leaves out further states, from +22 up.", "Parallel spins gain 5.2 meV per Fe by a distortion that changes the crystal's symmetry, to which an opposed order led, and the comparison allows for that.", "In its magnetic order, a distortion strains the crystal by up to 0.4% and shifts atoms by up to 0.02 Å, which is averaged out in the structure that is given.", "The ground state's bands, in r²SCAN, touch or overlap only slightly, and that functional can close a real gap."]}}